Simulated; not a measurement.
{"formula": "Ba4YCu3O9", "space_group": "Pm-3n", "property": "relaxed structure and formation energy", "method": {"name": "r²SCAN", "program": "dft", "known_error": "On oxides and halides in our tests, it missed measured formation enthalpies by 0.07 eV per atom and volumes by 1% on average. Its competing phases and elements may have used any of our builds. Put on one zero, their energies agreed within 0.13 meV per atom in nine of ten, but about one magnetic run in fifty ended in another state."}, "notes": ["A learned potential took the relaxation's first steps, and DFT finished it. No distortion of lower symmetry was looked for, except any that an order of spins or orbitals brings, so the crystal may be unstable against one.", "The hull is built from a list of measured and predicted phases of these elements, in the same method. Most of those were relaxed by a learned potential and then loosely by DFT, which in a few left the potential's cell as it was.", "In our tests the cohesive energies of 22 transition metals missed by 0.4 eV per atom on average, and a compound carries its elements' errors in proportion.", "The states at the Fermi level are averaged over about 0.1 eV.", "A label such as O1 counts that element's sites, in the structure's order.", "The formation energy is relative to bcc Ba, hcp Y (ferromagnetic in r²SCAN, unlike the real metal; the moments lower that metal by about 40 meV per Y atom), fcc Cu and O₂ molecules.", "Our list of phases has no other structure of this formula, so none was compared."], "caution": "Some of these results are doubtful; see the notes after them.", "structure": {"cell": {"a": 8.067}, "sites": [["Ba", "8e", 0.25, 0.25, 0.25], ["Y", "2a", 0, 0, 0], ["Cu", "6b", 0, 0.5, 0.5], ["O", "6c", 0.25, 0, 0.5], ["O", "12f", 0.2739, 0, 0]], "relaxed_in": "r²SCAN", "before_relaxation": {"source": "a calculated one from the Materials Project", "space_group": "Pm-3n", "cell": {"a": 8.093}, "sites": [["Ba", "8e", 0.25, 0.25, 0.25], ["Y", "2a", 0, 0, 0], ["Cu", "6b", 0, 0.5, 0.5], ["O", "6c", 0.25, 0, 0.5], ["O", "12f", 0.2738, 0, 0]]}}, "values": {"formation_energy_eV_per_atom": -2.271, "energy_above_hull_meV_per_atom": 0, "cohesive_energy_eV_per_atom": 5.18, "band_gap_eV": 0.0, "states_at_fermi_level_per_eV_per_atom": 0.09, "unenhanced_sommerfeld_coefficient_mJ_per_K2_per_mol_of_atoms": 0.22, "density_g_per_cm3": 6.15, "volume_Å3_per_atom": 15.44, "magnetic_order": "none", "dimensions_of_bonding": 3, "is_polar": false, "nearest_neighbours_Å": {"Cu–O": 1.82, "Y–O": 2.21, "Ba–O": 2.85}, "neighbours": {"Ba": "9 O (3 at 2.85 and 6 at 2.86 Å)", "Y": "6 O at 2.21 Å [YO₆ octahedron]", "Cu": "4 O (2 at 1.82 and 2 at 2.02 Å) [CuO₄ square, uneven bonds]", "O1": "2 Cu at 2.02 Å (180° apart) and 4 Ba at 2.85 Å", "O2": "1 Cu at 1.82 Å, 1 Y at 2.21 Å and 4 Ba at 2.86 Å"}, "shortest_distances_of_other_pairs_Å": {"Ba–Y": 3.49, "Ba–Cu": 3.49}, "lowest_mixture_of_other_formulas": [{"formula": "Ba4Cu2O7", "space_group": "P2_1/c", "share_of_atoms": 0.382, "formation_energy_eV_per_atom": -2.115, "structure_is_by_analogy": true}, {"formula": "BaCuO2", "space_group": "Cmcm", "share_of_atoms": 0.353, "formation_energy_eV_per_atom": -1.864, "structure_is_from": "the Materials Project"}, {"formula": "BaY2CuO5", "space_group": "Pnma", "share_of_atoms": 0.265, "formation_energy_eV_per_atom": -2.987, "structure_is_from": "the Materials Project"}], "energy_above_that_mixture_meV_per_atom": -14}, "measured": ["Measured: volume 15.44 Å³/atom (diffraction)."], "notes_on_the_results": {"notes": ["Through its 9 O, Ba shares faces with 6 Ba and 2 Y, edges with 6 Cu, and corners with 9 Ba. Through its 6 O, Y shares faces with 8 Ba, and corners with 6 Cu. Through its 4 O, Cu shares edges with 8 Ba, and corners with 2 Y and 2 Cu (Cu–O–Cu 180°).", "The relaxed crystal is itself among the listed phases, one from the Materials Project, and the Materials Project or the COD lists a sample in its space group.", "No lower state came from starting with parallel or opposed spins. The relaxation ended with a net 0.36 μB in its cell of 34 atoms, which counts as only a trace, so the final run had no spin.", "By the formula's charges, there are holes on its Cu or its anions, which r²SCAN may spread too far. So the real crystal may have moments or a gap, as most other salts with such holes do in our calculations."]}, "run_times": {"relaxation_and_ground_state": ["The learned potential PET-MAD, first guess at the structure, which DFT may not use (34 atoms): 14 s on 4 vCPUs (Intel Xeon).", "r²SCAN single point, 2 runs (34 atoms): 32 s (3×3×3 k-mesh, spin-polarised) and 36 s (54 k-points, light settings) on 4 vCPUs (Intel Xeon).", "r²SCAN single point, 9 runs: from 10 s (34 atoms, 54 k-points, spin-polarised, light settings) to 81 s (68 atoms, 3×3×3 k-mesh, spin-polarised, light settings) on 16 vCPUs, summing to 3.3 min.", "r²SCAN relaxation, 2 runs (34 atoms, 5×5×5 k-mesh, spin-polarised, 4 steps): 20 to 25 s each on 16 vCPUs.", "r²SCAN single point with band energies, 2 runs (34 atoms, 5×5×5 k-mesh, bands at 36 k-points): 18 to 20 s each on 16 vCPUs.", "Together these used 80 vCPU-minutes."]}}